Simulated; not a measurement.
{"material": "amorphous Zr₄₇Cu₃₁Al₁₃Ni₉", "nominal_atomic_percent": {"Al": 13.0, "Cu": 31.0, "Ni": 9.0, "Zr": 47.0}, "how_its_cells_were_made": "The learned potential PET-MAD-S 1.6 cooled 6 melts of about 100 atoms (starting temperature 2000 to 2300 K) at 22 to 25 K/ps, with its pressure corrected to DFT's, to 45% of their starting temperature, and then to 300 K in a few ps. VASP, in r²SCAN at one k-point, without spin, then relaxed each glass's atoms and volume at 0 K. So fast a quench leaves more disorder than a real glass has, and the composition may really crystallise or unmix.", "cell": "Number 1 of 6. One cell's values scatter about the glass's.", "atoms_in_the_cell": {"Al": 13, "Cu": 31, "Ni": 9, "Zr": 47}, "structure": {"method": "A learned potential's quench, relaxed in r²SCAN by VASP.", "cubic_cell_side_angstrom": 12.032, "positions_angstrom": {"Al": [[3.07, 3.16, 11.9], [2.26, 0.63, 8.08], [10.25, 1.08, 10.51], [5.7, 11.98, 0.16], [10.51, 11.64, 1.09], [6.03, 2.84, 8.5], [0.49, 1.07, 3.86], [1.47, 11.48, 1.85], [4.02, 0.23, 10.0], [7.34, 1.24, 6.83], [10.61, 5.86, 9.17], [7.5, 8.28, 1.47], [5.95, 6.28, 5.71]], "Cu": [[10.53, 7.24, 4.6], [4.3, 5.44, 7.95], [11.44, 7.21, 7.09], [0.05, 3.57, 3.36], [0.09, 5.45, 5.19], [2.02, 10.46, 9.46], [5.24, 2.14, 10.81], [5.47, 9.75, 1.36], [7.56, 8.24, 6.0], [7.79, 3.62, 2.69], [11.09, 11.72, 5.2], [8.19, 5.67, 9.85], [1.11, 3.78, 10.75], [0.28, 1.0, 6.73], [0.62, 11.54, 11.47], [2.04, 5.25, 3.68], [10.61, 10.55, 10.48], [3.19, 0.87, 0.56], [11.07, 4.49, 7.08], [0.12, 11.94, 9.15], [5.56, 7.14, 2.43], [10.03, 4.56, 4.39], [6.76, 4.98, 7.82], [3.24, 5.29, 5.78], [3.93, 7.58, 6.62], [3.92, 7.08, 4.19], [7.46, 3.31, 10.74], [8.68, 8.89, 3.77], [5.49, 11.61, 5.51], [4.91, 0.72, 7.73], [3.43, 9.61, 5.05]], "Ni": [[1.5, 10.68, 4.13], [1.0, 4.3, 1.27], [9.71, 9.27, 1.52], [9.94, 4.49, 1.84], [1.91, 1.35, 10.43], [7.34, 7.75, 10.94], [2.35, 7.7, 0.02], [1.75, 8.3, 7.55], [2.98, 5.44, 10.56]], "Zr": [[1.48, 3.22, 5.87], [6.55, 1.46, 3.92], [2.81, 2.62, 2.9], [5.91, 9.15, 4.19], [3.93, 10.15, 7.61], [8.94, 3.2, 8.56], [7.51, 3.8, 5.47], [9.94, 9.27, 6.23], [8.29, 10.35, 11.56], [10.1, 2.24, 5.87], [5.51, 2.64, 1.35], [11.77, 6.36, 2.36], [5.06, 7.53, 11.93], [5.24, 4.76, 3.45], [9.76, 7.22, 11.83], [2.91, 0.36, 5.38], [3.2, 3.14, 8.96], [7.38, 5.36, 0.68], [10.23, 4.03, 11.44], [3.17, 5.61, 1.3], [1.42, 5.62, 8.04], [7.69, 11.19, 2.22], [7.03, 10.43, 7.44], [0.29, 1.94, 0.64], [5.61, 9.85, 10.17], [5.38, 4.89, 10.49], [8.54, 11.46, 4.85], [2.78, 8.78, 2.45], [0.77, 10.43, 6.79], [12.03, 2.62, 8.79], [0.55, 6.19, 11.32], [3.11, 10.23, 11.85], [8.25, 6.28, 3.43], [4.66, 2.93, 5.9], [12.02, 8.55, 9.4], [11.27, 9.79, 3.43], [3.26, 7.76, 9.53], [7.27, 0.57, 9.72], [8.97, 8.66, 8.98], [0.13, 9.1, 0.52], [8.97, 6.1, 6.66], [9.75, 11.86, 7.92], [4.28, 11.66, 2.77], [8.37, 1.67, 0.55], [1.32, 7.77, 5.07], [6.23, 7.5, 8.43], [9.87, 1.94, 3.0]]}}, "density": {"method": "The volume that VASP's r²SCAN gave after the learned potential's quench.", "known_error": "Against 31 measured amorphous metals it was 3% high on average, and its root-mean-square error in a change was 9%.", "g_per_cm3": 6.8}, "resistivity": {"method": "Calculated by the Kubo–Greenwood formula, in r²SCAN without spin, by our plane-wave PAW DFT code, at 500 eV on a shifted 3×3×3 mesh. The formula's delta function is broadened to a half-width of 0.1 eV at 1/e of its height. The conductivity is averaged over the axes. The structure is VASP's relaxed one, with no thermal motion, so the temperature enters only by the Fermi function. Spin–orbit coupling, localisation beyond the cell, and a real sample's impurities, voids and surfaces are left out.", "known_error": "It narrowly missed our bar on 93 measured amorphous metals with under 40% of Mn, Fe and Co. It was about 10% low on average, and the root-mean-square error of the logarithm was 26% (32% among films), against 53% for one constant. By a split made afterwards, the 71 that are based on transition metals give 21% against 28%, with 83% of clearly different pairs in the right order, where our bar is 85%. All ten that measure over 300 µΩ cm came out at 0.4 to 0.7 of that. Only one of the 93 held nitrogen, and none was a boride or phosphide of an early transition metal.", "at_300_k_microohm_cm": 168.0, "at_other_broadenings_microohm_cm": {"0.05 eV": 171.0, "0.2 eV": 170.0, "0.4 eV": 169.0}, "notes_on_the_results": {"cautions": ["Among the checked alloys that were calculated at 100 to 200 µΩ cm, one constant did as well as this method (22%), so a small difference from another such alloy may not be real."]}}, "density_of_states": {"method": "Our sums over the same levels, in r²SCAN without spin, by our plane-wave PAW DFT code, each broadened by exp(−x²/s²) with s = 0.15 eV, and counting both spins.", "known_error": "It wasn't checked against measurements. A measured Sommerfeld coefficient is larger than the bare one, by the electrons' coupling to vibrations and spins.", "at_the_fermi_level_per_ev_and_atom": 0.79}, "run_times": ["r²SCAN ground state and Kubo–Greenwood sums in our DFT code (100 atoms): 372 s on 16 vCPUs (AMD EPYC)."]}